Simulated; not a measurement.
{"formula": "BaIn4I6", "space_group": "Cm", "property": "Bader charges", "method": {"name": "r²SCAN+rVV10, with Bader's analysis of the density", "program": "our DFT code", "known_error": "In our tests on over 100 crystals, our DFT code's and VASP's mean charges of an element differed by 0.01 e in the median, and by about 0.3 e at most, in perchlorates, where our DFT code's match a calculation with all the electrons."}, "notes": ["Sites are numbered by element in the order of the structure's list, and are given only where an element's atoms differ by 0.05 e or more.", "A Bader charge is not an oxidation state: in a salt it's usually smaller, and in an alloy it also counts how the atoms share the space.", "Our own script averages the atoms' charges, and gives any maximum of the density on a bond between two like atoms of a non-metal or metalloid to those atoms.", "The values leave out spin–orbit coupling.", "The remaining notes are on the crystal's structure and ground state.", "The gap of a halide in r²SCAN+rVV10 is typically 25 to 35% too narrow, by our tests."], "structure": {"cell": {"a": 10.767, "b": 8.601, "c": 10.518, "beta": 109.89}, "sites": [["Ba", "2a", 0, 0, 0], ["In", "2a", 0.2124, 0, 0.7468], ["In", "2a", 0.649, 0, 0.7317], ["In", "4b", 0.3358, 0.2957, 0.3685], ["I", "2a", 0.1277, 0, 0.3563], ["I", "2a", 0.5444, 0, 0.4116], ["I", "4b", 0.2728, 0.2408, 0.0444], ["I", "4b", 0.4185, 0.2533, 0.7119]], "relaxed_in": "r²SCAN+rVV10", "starting_structure": "a calculated one from the Alexandria database"}, "values": {"mean_charges_e": {"Ba": 1.49, "In": 0.61, "I": -0.66}, "charges_of_unlike_sites_e": {"I1": -0.67, "I2": -0.6, "I3": -0.7, "I4": -0.64}, "mean_basin_volumes_Å3": {"Ba": 28.6, "In": 31.3, "I": 48.9}}, "ground_state": {"method": "r²SCAN+rVV10", "program": "our DFT code", "energy_above_hull_meV_per_atom": 68, "magnetic_order": "none"}, "notes_on_the_results": {"notes": ["The basins leave out 2% of the cell, where the density is under 0.001 electrons per bohr³."]}, "run_times": {"this_property": ["Our DFT code, r²SCAN+rVV10 single point with Bader charges (11 atoms, 96 k-points): 40 s on 16 vCPUs (Intel Xeon)."]}}